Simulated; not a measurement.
{"formula": "LaInO3", "space_group": "P6_3cm", "property": "Pockels effect", "method": {"name": "r²SCAN perturbation theory for χ⁽²⁾, the Raman tensors, the Born charges and the vibrations at Γ, in a clamped cell at 0 K and at low optical frequency", "program": "The DFT code, with our own scripts for combining those by Veithen, Gonze and Ghosez's formula", "known_error": "In our tests on ten bulk crystals with gaps over 1.5 eV in r²SCAN, a main entry was typically 16% from the measured one and 0.6 to 1.3 times it, but three or four times off against films of AlN and GaN, and other entries were rougher."}, "notes": ["r is in Voigt's notation, with x along a and z along c. Symmetry gives the entries that aren't listed, and all change sign in the inverted crystal.", "Each largest value is over all polarisations of the light and directions of the field. The field's sense, which isn't given, is the one that makes r positive, and its parts' signs follow that.", "A field E changes the refractive index n by −n³rE/2.", "The remaining notes are on the crystal's structure and ground state.", "The gap in r²SCAN is typically 20 to 30% too narrow, by our tests."], "structure": {"cell": {"a": 6.61, "c": 12.437}, "sites": [["La", "2a", 0, 0, 0], ["La", "4b", "1/3", "2/3", 0.0302], ["In", "6c", 0.3337, 0, 0.2682], ["O", "2a", 0, 0, 0.2886], ["O", "4b", "1/3", "2/3", 0.2524], ["O", "6c", 0.3136, 0, 0.1012], ["O", "6c", 0.3531, 0, 0.4347]], "relaxed_in": "r²SCAN", "starting_structure": "a calculated one from the Alexandria database"}, "values": {"largest_r_pm_per_V": 1.42, "largest_n3r_pm_per_V": 12.1, "largest_n3r_over_the_permittivity_along_the_field_pm_per_V": 0.82, "of_the_largest_r": {"light_polarised": "along c", "field": "along c", "electrons_part_pm_per_V": 0.11, "ions_part_pm_per_V": 1.3, "clamped_permittivity_along_the_field": 14.8, "vibrations_that_give_most": [{"frequency_cm-1": 93, "part_pm_per_V": 0.93, "kinetic_energy": "90% on La"}, {"frequency_cm-1": 165, "part_pm_per_V": 0.6, "kinetic_energy": "36% on In, 36% on La and 28% on O"}, {"frequency_cm-1": 215, "part_pm_per_V": -0.39, "kinetic_energy": "85% on O"}]}, "r_pm_per_V": {"r33": -1.42, "r13": 0.51, "r51": 0.31}, "electrons_parts_pm_per_V": {"r33": -0.11, "r13": 0.11, "r51": 0.11}, "ions_parts_pm_per_V": {"r33": -1.3, "r13": 0.4, "r51": 0.2}, "refractive_indices_for_light_polarised": {"across c": 2.046, "along c": 2.044}}, "ground_state": {"method": "r²SCAN", "program": "dft", "energy_above_hull_meV_per_atom": 25, "magnetic_order": "none"}, "notes_on_the_results": {"notes": ["The electrons' response keeps r²SCAN's own gap, which is about 2.7 eV on its k-mesh, though a mesh can miss the band edges. The cell is clamped, as above its acoustic resonances, so the part that a piezoelectric strain adds is left out.", "The product n³r is largest for about the same light and field as r.", "The ratio of n³r to the clamped permittivity along the field is largest for about the same light and field as r.", "The remaining notes are on the crystal's structure and ground state.", "The crystal lies 25 meV per atom above another structure of this formula, a measured one (COD 2013696) in space group Pnma."]}, "run_times": {"this_property": ["r²SCAN DFPT Raman tensors and χ⁽²⁾ with their ground state (30 atoms, 32 k-points, further k-points of its own for the field's response): 2.3 min on 16 vCPUs (AMD EPYC).", "r²SCAN DFPT Γ-point phonons, permittivity and Born charges with their ground state (30 atoms, 48 k-points, further k-points of its own for the field's response): 2.9 min on 16 vCPUs (AMD EPYC).", "Together these used 83 vCPU-minutes."]}}